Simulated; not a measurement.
{"material": "amorphous SiO₂/largely crystalline HfO₂ with an oxide layer of 75% Sr and 25% Mo", "family": "dipole layers between amorphous silica and largely crystalline hafnia", "design": {"dopant": "Sr", "codopant": "Mo", "share": 25}, "added_cations_1e14_per_cm2": {"Mo": 1.81, "Sr": 5.44}, "method": "Learned potentials made this structure. NEP89 quenched the two films, and PET-MAD relaxed them, and then, with every mass set to 25 u, melted the middle of the stack at 5000 K, held it at 3200 K for 4.5 ps, cooled it to 1400 K in 9 ps and then to 100 K, and relaxed it. r²SCAN at 500 eV (PAW, Γ point, dipole correction) then relaxed it for up to 12 steps, towards 0.12 eV/Å. Atoms tagged 0 stayed where the potentials put them, and those tagged 2 moved as one body. The undoped stacks' and crystalline oxides' values were calculated beforehand in the DFT code, with the same PAW files. A threshold shift is the vacuum step of a blank, which is the same stack with a layer of HfO₂, less this stack's.", "check_against_measurements": "This method missed its check: for six elements, differences between mean shifts were 0.32 V off, where 0.25 was allowed and predicting no change gives 0.44. That supports a large change's direction, and not its size. The other quantities are unchecked. No measured shift was compared for Mo. Measured with Sr alone, in other stacks: the most negative of five caps of unknown dose (Kirsch et al., Applied Physics Letters, 2008), whose shifts were 0.25 to 0.6 V in size (Sivasubramani et al., VLSI Symposium 2007).", "limits": "There is no silicon channel, gate metal or fixed charge, and the layer was put at the interface by hand. The potentials have no explicit long-range electrostatics. PET-MAD's energies favour large dipoles more than r²SCAN's do, so it probably exaggerates differences between layers. The slab's free faces can set its gap. The melt's height is fixed by an assumed volume for each oxide, which the added thickness mostly repeats.", "note": "This is one small glass. Its step scatters from glass to glass by 0.6 to 1.2 V, depending on the layer, so only the mean of many is a prediction. A state's shares are as the DFT code divides it among the atoms, and another division would give other shares.", "zero_of_the_shifts": "The blank only adds HfO₂ to HfO₂, which should shift nothing, yet its vacuum step lies 0.26 ± 0.05 V from that of the stack with no layer, for an unknown cause. So the zero of these shifts is unsure by about that much, and those from the blank were mostly more negative than the measured ones.", "threshold_shift_of_all_cells_V": {"mean": -0.851, "standard_error": 0.081, "cells": 127, "mean_from_the_stack_with_no_layer": -0.588}, "r2SCAN": {"vacuum_step_hafnia_less_silica_eV": -1.433, "slab_gap_eV": 2.886, "highest_filled_state_shares": {"O": 0.95, "Si": 0.03, "Hf": 0.01, "Sr": 0.02, "Mo": 0.0}, "lowest_empty_state_shares": {"O": 0.39, "Si": 0.0, "Hf": 0.03, "Sr": 0.01, "Mo": 0.57}, "threshold_shift_V": 0.015, "largest_force_left_eV_per_angstrom": 0.074, "dopants": {"Mo": {"effective_coordination_number": 4.22, "oxygen_bond_angstrom": 1.8, "share_of_its_oxygens_on_Si": 0.22, "share_of_its_oxygens_on_Hf": 0.44}, "Sr": {"effective_coordination_number": 6.05, "oxygen_bond_angstrom": 2.578, "share_of_its_oxygens_on_Si": 0.56, "share_of_its_oxygens_on_Hf": 0.4}}, "Si_O_Si_bridges": 42, "oxygens_on_one_Si": 12, "O_O_bonds": 0}, "structure_from_the_learned_potentials": {"cell_angstrom": [10.5, 10.5, 30.0], "elements": "O O O O O O Si O O O O O Si Si O O Si O O Si O O Si Si O O O Si O Si Si O O O O O Si O O O Si O O Si Si Si O Si Si Si Si Si O O Si Si O O O O O Si O O Si O O O O O O O Hf O Hf Hf O Hf Hf Hf O Hf O O O O O O O Hf Hf O Hf Hf O O O O Hf O O O Hf O O O O Hf O O O O O Hf O O O Hf Hf Hf O Hf O O O Hf Hf O O O O O O O O O O Hf Hf O O O Hf O O Sr O O O Sr O O O O Sr Sr O O Mo O Mo Sr O Sr", "tags": "11011101000011110100001111110101011001101010001011111001111110011000000121112121222212212121211121221121211211122111211112222122112212222121112211111111111111111111", "positions_angstrom": [[8.618, 1.902, 12.401], [3.554, 5.466, 13.655], [5.738, 10.232, 6.513], [7.258, 4.635, 15.502], [2.242, 2.059, 9.595], [4.463, 1.593, 10.684], [6.43, 6.566, 7.741], [9.83, 9.64, 14.013], [1.25, 0.537, 7.626], [0.655, 1.933, 5.506], [3.642, 8.702, 6.951], [6.142, 5.999, 9.263], [4.7, 2.679, 11.857], [5.267, 7.064, 10.187], [10.08, 1.292, 9.298], [10.396, 7.788, 12.031], [0.728, 7.141, 8.142], [2.616, 10.198, 10.454], [9.621, 7.134, 5.596], [8.644, 1.46, 8.48], [10.139, 5.967, 7.9], [3.02, 0.403, 5.833], [4.584, 6.681, 13.293], [3.063, 9.61, 11.888], [8.632, 9.659, 17.146], [6.851, 0.416, 11.134], [2.427, 8.148, 11.932], [3.597, 0.923, 14.162], [0.461, 9.756, 5.4], [10.117, 2.724, 17.162], [0.999, 1.764, 8.663], [4.734, 6.637, 11.653], [2.16, 6.698, 7.49], [0.989, 7.353, 9.725], [6.281, 2.989, 11.702], [4.944, 6.432, 7.027], [1.363, 0.512, 6.01], [7.839, 2.288, 9.658], [0.495, 7.255, 14.584], [7.773, 0.113, 8.254], [3.386, 0.922, 9.737], [8.379, 9.39, 6.084], [2.631, 1.522, 15.264], [7.14, 9.61, 7.141], [4.124, 10.233, 6.891], [3.674, 7.267, 7.662], [7.026, 8.966, 12.784], [10.28, 2.947, 6.491], [1.23, 7.229, 11.312], [10.051, 8.098, 13.608], [7.141, 7.788, 13.885], [7.504, 1.938, 11.25], [1.508, 3.832, 13.556], [0.056, 8.493, 7.547], [9.87, 8.713, 6.094], [6.202, 9.523, 11.511], [2.655, 8.956, 16.363], [5.213, 7.544, 16.723], [3.573, 3.837, 11.684], [1.671, 5.711, 11.68], [2.573, 0.139, 13.07], [9.252, 5.818, 6.543], [8.962, 2.128, 7.029], [6.204, 8.386, 10.368], [2.5, 4.671, 12.616], [9.746, 4.379, 5.9], [3.961, 7.389, 9.257], [6.796, 8.162, 7.804], [7.65, 5.815, 6.949], [4.055, 0.388, 8.384], [0.745, 3.134, 7.806], [6.142, 6.525, 13.753], [5.204, 6.646, 23.069], [6.814, 9.248, 18.804], [7.268, 8.074, 17.173], [8.911, 5.501, 18.883], [5.203, 2.762, 24.543], [6.946, 8.056, 20.495], [3.453, 4.058, 24.173], [8.679, 0.065, 18.962], [1.704, 2.763, 24.545], [6.955, 9.309, 24.17], [10.454, 0.28, 22.784], [6.953, 2.809, 22.588], [4.89, 10.083, 17.211], [5.206, 8.014, 24.54], [5.203, 10.455, 24.595], [4.723, 10.386, 14.706], [3.452, 2.808, 22.588], [1.744, 5.86, 18.894], [3.454, 9.309, 24.17], [8.567, 9.355, 20.61], [6.951, 4.059, 24.172], [10.312, 2.829, 20.44], [5.329, 9.31, 20.784], [10.398, 6.973, 18.908], [3.454, 0.281, 22.781], [6.91, 4.09, 18.495], [8.702, 6.645, 23.07], [10.457, 8.059, 22.584], [1.707, 7.248, 20.823], [6.966, 1.319, 19.007], [10.454, 9.306, 24.172], [5.346, 4.048, 20.53], [3.455, 5.531, 22.783], [6.905, 6.644, 18.912], [5.209, 1.531, 20.966], [1.703, 6.645, 23.068], [4.823, 4.655, 17.05], [1.2, 2.881, 17.233], [8.732, 1.569, 20.954], [8.704, 8.014, 24.541], [8.703, 10.455, 24.6], [6.993, 2.795, 20.397], [1.681, 2.013, 20.798], [8.551, 4.076, 20.38], [10.454, 2.806, 22.59], [5.173, 0.185, 19.228], [10.31, 8.234, 20.464], [3.579, 2.797, 20.398], [3.254, 9.806, 19.438], [5.205, 1.395, 23.07], [3.455, 8.058, 22.586], [1.703, 5.204, 24.596], [5.203, 5.205, 24.597], [5.079, 5.495, 19.167], [1.704, 1.395, 23.072], [8.705, 2.764, 24.545], [8.663, 6.716, 17.022], [9.797, 1.844, 18.576], [8.7, 5.204, 24.599], [6.952, 5.531, 22.783], [0.341, 4.577, 19.644], [6.957, 8.059, 22.585], [1.703, 8.013, 24.539], [6.956, 0.283, 22.782], [1.704, 10.454, 24.598], [3.591, 8.208, 20.479], [10.453, 4.059, 24.174], [6.229, 2.172, 16.208], [5.211, 6.759, 20.905], [8.721, 6.83, 20.88], [8.706, 1.396, 23.073], [10.451, 5.531, 22.785], [0.121, 9.705, 19.136], [0.33, 1.5, 13.567], [6.935, 8.648, 15.245], [3.172, 4.48, 19.381], [3.98, 1.817, 18.748], [7.785, 0.524, 14.797], [8.628, 7.189, 13.804], [4.661, 9.632, 11.97], [4.449, 2.048, 13.339], [4.109, 7.94, 14.198], [9.698, 5.27, 15.126], [2.131, 0.681, 17.7], [1.516, 5.854, 17.018], [3.6, 6.931, 18.91], [6.398, 3.806, 16.732], [9.584, 2.066, 15.778], [4.338, 8.908, 15.92], [2.715, 4.038, 15.811], [9.345, 4.159, 17.39], [0.278, 8.21, 16.748]]}, "structure_after_r2SCAN": {"cell_angstrom": [10.5, 10.5, 30.0], "elements": "O O O O O O Si O O O O O Si Si O O Si O O Si O O Si Si O O O Si O Si Si O O O O O Si O O O Si O O Si Si Si O Si Si Si Si Si O O Si Si O O O O O Si O O Si O O O O O O O Hf O Hf Hf O Hf Hf Hf O Hf O O O O O O O Hf Hf O Hf Hf O O O O Hf O O O Hf O O O O Hf O O O O O Hf O O O Hf Hf Hf O Hf O O O Hf Hf O O O O O O O O O O Hf Hf O O O Hf O O Sr O O O Sr O O O O Sr Sr O O Mo O Mo Sr O Sr", "tags": "11011101000011110100001111110101011001101010001011111001111110011000000121112121222212212121211121221121211211122111211112222122112212222121112211111111111111111111", "positions_angstrom": [[8.704, 1.792, 12.388], [3.641, 5.322, 13.619], [5.738, 10.232, 6.513], [7.476, 4.414, 15.377], [2.234, 1.998, 9.626], [4.495, 1.482, 10.702], [6.43, 6.566, 7.741], [9.94, 9.452, 13.956], [1.25, 0.537, 7.626], [0.655, 1.933, 5.506], [3.642, 8.702, 6.951], [6.142, 5.999, 9.263], [4.757, 2.559, 11.873], [5.27, 7.044, 10.171], [10.081, 1.288, 9.285], [10.445, 7.631, 11.977], [0.728, 7.141, 8.142], [2.648, 10.114, 10.456], [9.621, 7.134, 5.596], [8.644, 1.46, 8.48], [10.139, 5.967, 7.9], [3.02, 0.403, 5.833], [4.682, 6.52, 13.248], [3.128, 9.486, 11.864], [8.862, 9.336, 17.07], [6.909, 0.332, 11.173], [2.48, 8.034, 11.913], [3.727, 0.72, 14.158], [0.461, 9.756, 5.4], [10.304, 2.441, 17.066], [0.999, 1.764, 8.663], [4.759, 6.551, 11.614], [2.16, 6.698, 7.49], [1.032, 7.302, 9.712], [6.333, 2.882, 11.744], [4.944, 6.432, 7.027], [1.363, 0.512, 6.01], [7.845, 2.257, 9.679], [0.627, 7.057, 14.489], [7.773, 0.113, 8.254], [3.388, 0.865, 9.753], [8.379, 9.39, 6.084], [2.777, 1.277, 15.293], [7.14, 9.61, 7.141], [4.124, 10.233, 6.891], [3.674, 7.267, 7.662], [7.116, 8.789, 12.733], [10.28, 2.947, 6.491], [1.296, 7.108, 11.284], [10.147, 7.91, 13.56], [7.253, 7.584, 13.806], [7.561, 1.855, 11.27], [1.584, 3.697, 13.528], [0.056, 8.493, 7.547], [9.87, 8.713, 6.094], [6.269, 9.425, 11.51], [2.879, 8.764, 16.353], [5.39, 7.307, 16.662], [3.638, 3.715, 11.666], [1.748, 5.587, 11.637], [2.666, -0.018, 13.076], [9.252, 5.818, 6.543], [8.962, 2.128, 7.029], [6.239, 8.336, 10.331], [2.567, 4.553, 12.588], [9.746, 4.379, 5.9], [3.961, 7.389, 9.257], [6.796, 8.162, 7.804], [7.65, 5.815, 6.949], [4.055, 0.388, 8.384], [0.745, 3.134, 7.806], [6.253, 6.322, 13.646], [5.437, 6.297, 22.963], [7.033, 8.93, 18.719], [7.476, 7.779, 17.074], [9.128, 5.195, 18.801], [5.436, 2.413, 24.436], [7.166, 7.722, 20.391], [3.687, 3.709, 24.066], [8.896, -0.259, 18.877], [1.937, 2.414, 24.439], [7.188, 8.96, 24.064], [10.687, -0.07, 22.678], [7.187, 2.459, 22.482], [5.19, 9.866, 17.119], [5.44, 7.665, 24.434], [5.437, 10.105, 24.488], [4.893, 10.203, 14.639], [3.685, 2.458, 22.482], [1.962, 5.536, 18.787], [3.687, 8.959, 24.064], [8.79, 9.007, 20.506], [7.185, 3.709, 24.066], [10.537, 2.504, 20.331], [5.554, 8.968, 20.693], [10.625, 6.669, 18.807], [3.687, -0.069, 22.675], [7.125, 3.787, 18.413], [8.935, 6.295, 22.964], [10.69, 7.71, 22.478], [1.934, 6.908, 20.723], [7.196, 1.005, 18.911], [10.687, 8.957, 24.065], [5.566, 3.715, 20.437], [3.688, 5.182, 22.677], [7.11, 6.331, 18.808], [5.439, 1.2, 20.867], [1.937, 6.295, 22.962], [5.078, 4.392, 16.952], [1.377, 2.649, 17.145], [8.966, 1.23, 20.844], [8.938, 7.664, 24.435], [8.937, 10.106, 24.493], [7.217, 2.471, 20.297], [1.906, 1.686, 20.683], [8.781, 3.734, 20.281], [10.688, 2.457, 22.484], [5.393, -0.14, 19.145], [10.543, 7.91, 20.364], [3.807, 2.479, 20.3], [3.485, 9.467, 19.337], [5.438, 1.046, 22.964], [3.688, 7.708, 22.48], [1.937, 4.855, 24.49], [5.437, 4.855, 24.491], [5.297, 5.159, 19.071], [1.937, 1.045, 22.966], [8.938, 2.414, 24.439], [8.87, 6.424, 16.934], [10.018, 1.526, 18.464], [8.933, 4.855, 24.492], [7.186, 5.181, 22.677], [0.549, 4.253, 19.528], [7.191, 7.71, 22.479], [1.937, 7.664, 24.433], [7.19, -0.067, 22.676], [1.938, 10.105, 24.492], [3.819, 7.867, 20.371], [10.686, 3.709, 24.068], [6.463, 1.945, 16.076], [5.436, 6.417, 20.807], [8.952, 6.489, 20.772], [8.939, 1.047, 22.967], [10.685, 5.182, 22.678], [0.359, 9.414, 19.075], [0.44, 1.318, 13.506], [7.059, 8.418, 15.183], [3.388, 4.147, 19.274], [4.197, 1.496, 18.665], [7.91, 0.281, 14.716], [8.739, 6.989, 13.752], [4.724, 9.51, 11.958], [4.486, 1.928, 13.353], [4.247, 7.775, 14.16], [9.922, 5.01, 15.017], [2.28, 0.427, 17.692], [1.725, 5.574, 16.915], [3.822, 6.596, 18.813], [6.663, 3.563, 16.623], [9.762, 1.776, 15.695], [4.553, 8.7, 15.87], [2.947, 3.758, 15.734], [9.497, 3.853, 17.29], [0.526, 7.922, 16.672]]}, "run_times": ["melt and quench of 2 cells with the learned potential PET-MAD, 64 runs (164 atoms): 2,013 to 4,847 s each on 4 vCPUs (AMD EPYC, Intel Xeon).", "r²SCAN relaxation, 128 runs (164 atoms): 104 to 1,006 s each on 16 vCPUs (AMD EPYC, Intel Xeon).", "HSE06 single point, 4 runs (164 atoms): 482 to 941 s each on 16 vCPUs (AMD EPYC, Intel Xeon)."]}